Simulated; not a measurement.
{"formula": "SrY4Ag5", "space_group": "P4/mmm", "property": "optical response and colour of a metal", "method": {"name": "r²SCAN", "program": "dft", "known_error": "In our tests on 21 metals, its reflectance near 633 nm missed the measured one by 4 percentage points in the median, but by 19 to 28 in copper, TiN and AuAl₂, and in an earlier test by 38 in VN."}, "notes": ["The spectrum is that of independent particles, without local fields or spin–orbit coupling. The free electrons' damping isn't calculated, but taken as 0.1 eV. The transitions between bands are smeared by 0.1 eV, and their lifetimes, which would smooth peaks and dips, are left out.", "A reflectance is a flat surface's at normal incidence, and the colour is that of its mirror reflection in daylight. They and ε are means over polarisations. The film is free-standing and has that mean ε, and the sunlight is AM1.5G. The sphere is far smaller than the wavelength, and a value for a range is a mean over photon energy.", "r²SCAN puts the filled d bands of Ag too high, so any transitions from them begin too low, in a true metal by some tenths of an eV.", "The lowest plasmon is taken as the first energy at which ε₁ rises through zero with an ε₂ under 2, or under 5 if that zero is sharp. The strongest peak of energy loss can lie far higher. Over 8 eV ε₁ often grazes zero, so the plasmon can be many eV wide, and another zero could have counted. Its energy hasn't been tested against measurement."], "values": {"unscreened_plasma_energy_of_free_electrons_eV": 4.25, "least_unscreened_plasma_energy_over_polarisations_eV": 3.22, "polarisation_of_plasmon_and_onset": "across c", "lowest_plasmon_eV": 11.17, "interband_onset_eV": null, "reflectance_percent": {"450 nm": 36, "550 nm": 35, "633 nm": 52, "650 nm": 55}, "permittivity_at_633_nm": {"ε1": -3.7, "ε2": 5.6}, "interband_ε2": {"0.5 eV": 87, "0.75 eV": 44, "1 eV": 20, "1.25 eV": 9.4, "1.5 eV": 6.6, "2 eV": 5.3, "3 eV": 6.2, "5 eV": 4.9}, "plasmonic_quality_−ε1/ε2_at_633_nm": 0.67, "colour_CIELAB": {"L*": 69, "a*": 12, "b*": 4, "C*": 13}, "sunlight_absorbed_by_an_opaque_piece_percent": 38, "daylight_through_a_10_nm_film_percent": 56, "width_of_hyperbolic_range_eV": 0.0, "absorption_of_a_small_sphere_in_water_um2_per_um3": {"400 to 700 nm": 34, "700 to 1350 nm": 7.5}, "mean_interband_ε2_from_800_to_2500_nm": 28}, "structure": {"cell": {"a": 3.666, "c": 18.471}, "sites": [["Sr", "1a", 0, 0, 0], ["Y", "2g", 0, 0, 0.2078], ["Y", "2g", 0, 0, 0.4029], ["Ag", "1d", 0.5, 0.5, 0.5], ["Ag", "2h", 0.5, 0.5, 0.1194], ["Ag", "2h", 0.5, 0.5, 0.305]], "relaxed_in": "r²SCAN", "starting_structure": "a calculated one from the Alexandria database"}, "ground_state": {"method": "r²SCAN", "program": "dft", "energy_above_hull_meV_per_atom": 18, "magnetic_order": "none"}, "notes_on_the_results": {"notes": ["The free electrons' plasma energy is 4.25 eV (4.7 across c and 3.2 along c). The plasmon is given for light polarised across c, where the crystal conducts best. That polarisation's ε₁ first rises through zero at 2.41 eV, but with an ε₂ of 6.4 that is too damped to count as a plasmon. The lowest zero that is sharp, or has little loss, is the plasmon at 11.17 eV.", "Up to 8 eV, the mean ε₂ of the transitions between bands has local peaks of 7.0 at 2.7 eV and 6.4 at 5.9 eV. For light polarised across c, the ε₂ of the transitions between bands is already over 1 at 0.3 eV, the lowest energy that is looked at, so no onset is given. A clear window, in which it stays under 1 just above the plasmon, is looked for only where the plasmon lies under 5 eV.", "At 633 nm, depending on the polarisation, it reflects 50% across c and 57% along c, a contrast of 7 points.", "Between 0.5 and 5 eV, a small sphere of it in water absorbs with its most prominent peak at 2.08 eV, where its cross-section for each volume is 40 μm² per μm³ and ε is −2.4 + 4.5i for the polarisation that absorbs most. By 5 eV that cross-section has risen further, to 72. The sphere's plasmon needs ε₁ near −3.5 and a small ε₂.", "From 4.62 eV to 5.09 eV, ε₁ is negative for one polarisation and positive for another, and that is the widest of several such stretches. But to count as hyperbolic it has to be larger in size than ε₂ in both, and no such range is 0.05 eV wide. Within that stretch it comes nearest at 4.72 eV, where ε is 0.44 + 5.4i across c and −0.38 + 5.9i along c."]}, "run_times": {"this_property": ["r²SCAN single point with independent-particle optics (10 atoms, 288 k-points, 172 bands, k·p interpolation between the k-points): 2.3 min on 4 vCPUs (AMD EPYC)."]}}